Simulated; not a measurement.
{"formula": "V2OF7", "space_group": "Pc", "property": "a calculation that gave no result", "of": {"calculation": "magnetocrystalline anisotropy", "settings": {"functional": "r2SCAN", "self-consistent": false}}, "method": {"name": "magnetocrystalline anisotropy, for the crystal as relaxed in r²SCAN+U+rVV10 (U = 1 eV on V)", "program": "dft"}, "notes": ["The remaining notes are on the crystal's structure and ground state.", "In our tests on five chlorides and bromides, the gap in r²SCAN with a U was up to 1.5 eV too narrow. We have tested no fluoride, whose gap may be several eV too narrow.", "r²SCAN+U+rVV10 can choose the wrong magnetic order, or give one to a crystal that really has none.", "A U can give moments to a compound with one d electron that really has none, as it does the metal SrVO₃, and VO₂, whose ions really pair."], "caution": "The crystal's structure or ground state is in some doubt; see the notes after the results.", "structure": {"cell": {"a": 5.314, "b": 4.867, "c": 9.236, "beta": 105.73}, "sites": [["V", "2a", 0, 0.0574, 0], ["V", "2a", 0.3725, 0.5691, 0.2429], ["O", "2a", 0.2529, 0.086, 0.6118], ["F", "2a", -0.2243, -0.0207, 0.0968], ["F", "2a", 0.1577, 0.2484, 0.8625], ["F", "2a", 0.0589, 0.5898, 0.6032], ["F", "2a", 0.3893, 0.286, 0.3561], ["F", "2a", 0.5411, 0.4768, 1.117], ["F", "2a", 0.6638, 0.2646, 0.8633], ["F", "2a", 0.9055, 0.1966, 0.3666]], "relaxed_in": "r²SCAN+U+rVV10 (U = 1 eV on V)", "starting_structure": "a calculated one from the Alexandria database"}, "ground_state": {"method": "r²SCAN+U+rVV10", "program": "dft", "energy_above_hull_meV_per_atom": 19, "magnetic_order": "ferromagnetic", "kind_of_order_is_decided_in_this_method": false}, "notes_on_the_results": {"notes": ["The anisotropy is not settled, since second variation couldn't be solved, and self-consistent runs alone aren't made for an order of so low a symmetry. The finest k-mesh has 80 points, with a smearing of 0.05 eV.", "The remaining notes are on the crystal's structure and ground state.", "The crystal's relaxation moved far from the starting structure.", "The crystal's strongest bonds, judged by their lengths, formed chains before its relaxation, and now form a three-dimensional network.", "The magnetic order is undecided, since the lowest states are too close to rank with confidence.", "The gap depends on the order: in r²SCAN+U+rVV10 and on the same k-points, another state, with opposed spins and no net moment, has a gap that is 0.07 eV wider."]}, "run_times": {"this_calculation": ["r²SCAN single point with force-theorem magnetic anisotropy, stopped by an error (20 atoms, 48 k-points, spin-polarised): 71 s on 16 vCPUs (Intel Xeon).", "r²SCAN single point (20 atoms, 48 k-points, spin-polarised): 74 s on 4 vCPUs (Intel Xeon).", "r²SCAN single point (20 atoms, 80 k-points, spin-polarised): 21 s on 16 vCPUs (AMD EPYC).", "pymatgen, Ewald sums of magnetic dipoles: 1 s on 4 vCPUs (AMD EPYC).", "Together these used 30 vCPU-minutes."]}}